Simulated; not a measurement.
{"formula": "Pd6Pt2Cu", "space_group": "C2/m", "property": "orbital make-up of the electronic states", "method": {"name": "r²SCAN, with Löwdin's projections of the states", "program": "our DFT code", "known_error": "In our tests on 61 crystals, our DFT code and VASP agreed within 0.05 eV on a centre and 1 point on a share nine times in ten, but another choice of orbitals often changes a share by 10 to 60% of itself, and typically moves a centre by 0.1 eV, or by 0.3 for an early metal's d and 0.7 for a metal's p."}, "notes": ["Our DFT code projects the states on free atoms' orbitals, made orthogonal by Löwdin's method, and our own script averages over energy, so counts and shares are approximate.", "A shell's centre is the mean energy of the middle 80% of its filled states, over all its element's atoms, and its marks are the means around their 10% and 90% points. Its count includes its share of the bonds, so a formally empty shell has one too.", "Energies are from the Fermi level, and states are counted down to −12 eV. A shell may have gaps between its marks, so its centre is a mean and needn't be a level. Weight in a distant band can pull a mark far out, and the centre too.", "Densities of states are of both spins, and are converged to about 5%, except beside narrow peaks and in dips. Those at the Fermi level are averaged over about 0.1 eV, so beside a steep edge they take in its tail.", "The rest of the states lies in shells that aren't named, such as most elements' outer s, or in no orbital, as between the atoms. Most metals' empty p shells aren't projected on, so their neighbours' counts and shares take in part of that weight.", "These states are calculated without spin–orbit coupling, which would split Pt 5d."], "values": {"filled_shells": {"Pd 4d": {"electrons_per_atom": 9.3, "centre_eV": -2.55, "lower_mark_eV": -4.7, "upper_mark_eV": -0.6}, "Pt 5d": {"electrons_per_atom": 8.9, "centre_eV": -3.05, "lower_mark_eV": -5.3, "upper_mark_eV": -0.6}, "Cu 3d": {"electrons_per_atom": 9.8, "centre_eV": -1.96, "lower_mark_eV": -3.6, "upper_mark_eV": -0.8}}, "states_at_the_fermi_level_per_eV_per_atom": 1.23, "mean_states_per_eV_per_atom_in_ranges_from_the_fermi_level": {"−1.5 to 0 eV": 2.07, "−0.3 to 0 eV": 1.54, "0 to 0.3 eV": 0.9, "0 to 1.5 eV": 0.44}, "shares_at_the_fermi_level_percent": {"Pd 4d": 64, "Pt 5d": 23, "Cu 3d": 5, "the rest": 8}, "states_at_the_fermi_level_per_eV_per_atom_of_its_element": {"Pd 4d": 1.19, "Pt 5d": 1.28, "Cu 3d": 0.52}}, "structure": {"cell": {"a": 7.232, "b": 4.594, "c": 8.102, "beta": 97.93}, "sites": [["Pd", "4i", 0.0016, 0, 0.3271], ["Pd", "4i", 0.3323, 0, 0.8951], ["Pd", "4i", 0.3335, 0, 0.2208], ["Pt", "4i", 0.3319, 0, 0.5574], ["Cu", "2a", 0, 0, 0]], "relaxed_in": "r²SCAN", "starting_structure": "a calculated one from the Alexandria database"}, "ground_state": {"method": "r²SCAN", "program": "our DFT code", "energy_above_hull_meV_per_atom": 74, "magnetic_order": "none"}, "notes_on_the_results": {"notes": ["Within 1.5 eV of the Fermi level the density of states, per eV and atom and averaged over about 0.1 eV, is highest (3.04) at −1.10 eV. It stays above half of that from −2.23 to −0.58 eV, which reaches beyond those 1.5 eV. Within 1.5 eV of the Fermi level it is lowest (0.22) at +1.05 eV."]}, "run_times": {"this_property": ["Our DFT code, r²SCAN single point with density of states (9 atoms, 405 k-points, 2,312-point k-mesh for the density of states): 32 s on 16 vCPUs (AMD EPYC)."]}}